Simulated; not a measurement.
{"material": "amorphous Si₈₂Na₁₀Zr₈ oxide", "family": "silicate glasses and oxynitrides", "design": {"base": "Si", "second": "Zr", "second_percent": 8, "third": "Na", "third_percent": 10, "fourth": null, "fourth_percent": 0, "nitrogen": 0}, "nominal_atomic_percent": {"Na": 3.51, "O": 64.91, "Si": 28.77, "Zr": 2.81}, "method": "One cell of this glass, which learned potentials quenched from the melt and DFT then relaxed. One cell's values scatter about the glass's. Springs kept the hot anions from pairing. So fast a quench leaves more disorder than a real glass has, and the composition may really crystallise or unmix. VASP then calculated the cells in r²SCAN+rVV10 at one k-point, without spin. A cell counts as relaxed if no force is over 0.15 eV/Å. A learned potential proposes how the ions follow a strain or a field, and directions in which it slides are pinned. That can leave one cell's modulus a fifth too high. The moduli are Voigt's averages, an upper bound. Neighbours are counted within 1.32 times the cation's usual distance to its three nearest anions, and their means are over the cations. The mean bond length averages each kind of bond's median. The formation energy is from the elements' crystals and molecules, whose runs had their own cutoff and k-meshes, with no correction. The electrons' responses are plain r²SCAN's. The spectrum is of independent electrons on a finer mesh, with the empty bands raised by HSE06's shift. Tauc's line is fitted where α is 30,000 to 200,000 per cm, and no gap is given where it ends well below the cells' lowest transitions. The index is at 633 nm, from ε∞ in a finite field, with that spectrum's dispersion.", "check_against_measurements": {"summary": "Against measurements on dense films and bulk glasses of oxides and oxynitrides, this method's mean error, and its root-mean-square error in a change, were: density 1% low and 5% (45 cases); Young's modulus 18% low and 21% (29 cases); index 1% high and 3% (34 cases); dielectric constant κ 3% low and 37% (76 cases); Tauc gap 13% low and 23% (31 cases, and 1 with no value). Over amorphous materials of all sorts, they were 1% high and 2% for 50 bond lengths, and 1% high and 13% for 53 coordination numbers. No formation energy or thermal conductivity was compared.", "properties": {"density": {"bar": "met", "least_change_taken_as_resolved": "12%"}, "Young's modulus": {"bar": "missed, with an error in a change of 21% (23% among films), against a bar of 11% and 64% for predicting no change", "least_change_taken_as_resolved": "26%"}, "refractive index": {"bar": "missed, with an error in a change of 4.1% among films, against a bar of 3.5% and 19% for predicting no change", "least_change_taken_as_resolved": "7%"}, "dielectric constant κ": {"bar": "missed, with an error in a change of 37% (45% among films), against a bar of 15% and 90% for predicting no change", "least_change_taken_as_resolved": "45%"}, "Tauc gap": {"bar": "missed, with an error in a change of 23%, against a bar of 9% and 39% for predicting no change", "least_change_taken_as_resolved": "26%"}, "mean bond length": {"bar": "missed, with an error in a change of 2.7% among films, against a bar of 2% and 22% for predicting no change", "least_change_taken_as_resolved": "4%"}, "mean coordination number": {"bar": "missed, with an error in a change of 13% (15% among films), against a bar of 10% and 69% for predicting no change", "least_change_taken_as_resolved": "17%"}}}, "atoms_in_the_cell": {"Na": 2, "O": 65, "Si": 29, "Zr": 3}, "density_g_per_cm3": 2.61, "youngs_modulus_gpa": 71.998, "mean_coordination": 4.265, "mean_bond_length_angstrom": 1.752, "formation_energy_ev_per_atom": -2.991, "static_dielectric_constant": 5.001, "refractive_index": 1.55, "tauc_gap_ev": 5.684, "bulk_modulus_gpa": 34.742, "shear_modulus_gpa": 31.178, "electronic_dielectric_constant": 2.368, "hse06_gap_between_levels_at_gamma_ev": 3.995, "failures": [], "structure_from_the_learned_potential": {"cubic_cell_side_angstrom": 11.2, "positions_angstrom": {"Na": [[0.089, 3.751, 5.864], [1.957, 7.042, 3.593]], "O": [[9.014, 5.981, 10.258], [2.139, 5.393, 1.955], [6.798, 6.371, 2.933], [9.874, 3.514, 10.646], [3.102, 0.231, 5.403], [0.074, 11.04, 8.027], [7.283, 3.97, 10.523], [1.768, 1.593, 3.537], [5.648, 5.088, 8.377], [10.751, 8.511, 3.322], [0.88, 1.402, 6.02], [9.944, 7.849, 0.832], [10.76, 2.457, 7.968], [3.059, 8.842, 3.333], [4.109, 2.312, 7.236], [2.874, 6.471, 5.899], [8.038, 3.977, 3.448], [3.044, 2.964, 1.346], [8.712, 10.164, 7.82], [7.96, 8.178, 6.1], [5.535, 8.574, 2.236], [8.185, 8.665, 2.63], [8.929, 6.297, 4.365], [10.011, 10.341, 1.554], [8.625, 1.515, 9.385], [7.538, 10.858, 5.628], [10.574, 8.513, 8.095], [1.607, 8.386, 9.714], [5.984, 11.174, 11.055], [8.685, 1.856, 6.705], [10.901, 1.115, 0.054], [5.103, 10.005, 4.451], [0.464, 7.996, 5.719], [4.255, 5.749, 0.237], [0.87, 6.471, 7.97], [8.748, 3.978, 8.38], [3.357, 7.082, 8.383], [5.311, 2.773, 0.036], [6.283, 1.885, 5.861], [9.806, 6.38, 6.744], [6.084, 1.616, 8.583], [0.913, 10.432, 4.484], [1.949, 5.836, 10.346], [0.42, 3.328, 1.235], [3.722, 9.572, 10.881], [1.164, 10.097, 0.385], [7.333, 7.331, 0.581], [3.497, 3.334, 9.743], [3.485, 9.017, 6.447], [3.526, 0.876, 10.934], [9.005, 5.638, 1.726], [2.411, 7.698, 0.875], [10.65, 3.311, 3.753], [5.069, 11.005, 6.952], [5.298, 7.128, 6.718], [2.232, 4.27, 4.677], [8.484, 1.603, 4.138], [1.913, 1.746, 8.458], [7.3, 5.585, 6.3], [9.855, 9.841, 5.471], [4.379, 10.804, 1.957], [4.731, 4.687, 5.933], [9.192, 2.312, 1.708], [10.078, 10.097, 10.149], [2.483, 4.202, 7.328]], "Si": [[9.199, 2.81, 3.288], [5.398, 1.372, 7.126], [2.226, 8.974, 11.099], [9.15, 2.406, 8.134], [10.872, 10.72, 0.227], [2.67, 6.106, 0.632], [8.181, 5.535, 3.136], [3.73, 7.494, 6.852], [8.462, 9.717, 6.264], [8.848, 6.701, 0.5], [4.199, 10.312, 5.756], [9.719, 8.856, 2.113], [8.453, 6.639, 5.875], [8.755, 4.407, 9.95], [11.047, 7.361, 7.103], [5.771, 5.579, 6.822], [1.673, 0.624, 4.785], [3.689, 2.429, 0.036], [11.135, 9.213, 4.742], [7.749, 1.263, 5.522], [4.414, 9.521, 3.016], [6.887, 7.79, 2.113], [10.404, 2.551, 0.63], [2.983, 2.914, 8.191], [0.617, 1.285, 7.609], [4.449, 10.858, 0.348], [10.156, 9.987, 8.555], [1.922, 6.906, 9.127], [3.091, 4.838, 5.892]], "Zr": [[6.854, 1.589, 10.322], [5.321, 4.636, 10.249], [1.614, 3.455, 2.764]]}}, "structure_relaxed_by_dft": {"cubic_cell_side_angstrom": 11.142, "positions_angstrom": {"Na": [[0.018, 3.749, 5.822], [1.974, 6.988, 3.644]], "O": [[8.966, 6.0, 10.138], [2.114, 5.384, 2.003], [6.761, 6.346, 2.914], [9.858, 3.543, 10.526], [3.113, 0.238, 5.401], [0.033, 10.993, 7.964], [7.268, 3.97, 10.48], [1.787, 1.585, 3.507], [5.655, 5.001, 8.313], [10.7, 8.481, 3.29], [0.903, 1.429, 5.993], [9.891, 7.838, 0.808], [10.708, 2.486, 7.907], [3.011, 8.826, 3.38], [4.081, 2.292, 7.228], [2.858, 6.441, 5.895], [7.968, 3.937, 3.37], [3.042, 2.981, 1.372], [8.619, 10.078, 7.778], [7.914, 8.091, 6.035], [5.467, 8.527, 2.218], [8.128, 8.643, 2.605], [8.922, 6.229, 4.298], [9.948, 10.335, 1.546], [8.609, 1.502, 9.331], [7.482, 10.773, 5.563], [10.509, 8.457, 8.041], [1.611, 8.341, 9.662], [5.978, 11.121, 11.038], [8.661, 1.806, 6.64], [10.863, 1.133, 11.138], [5.099, 9.934, 4.46], [0.48, 7.939, 5.683], [4.235, 5.722, 0.284], [0.872, 6.417, 7.943], [8.662, 3.965, 8.286], [3.37, 6.998, 8.382], [5.306, 2.782, 0.063], [6.25, 1.879, 5.844], [9.773, 6.303, 6.687], [6.077, 1.652, 8.582], [0.906, 10.398, 4.485], [1.921, 5.788, 10.334], [0.428, 3.344, 1.199], [3.721, 9.524, 10.838], [1.163, 10.066, 0.383], [7.274, 7.309, 0.555], [3.486, 3.331, 9.721], [3.482, 8.972, 6.481], [3.519, 0.884, 10.897], [8.949, 5.605, 1.656], [2.39, 7.671, 0.899], [10.572, 3.271, 3.696], [5.069, 10.945, 6.97], [5.296, 7.062, 6.685], [2.156, 4.256, 4.69], [8.409, 1.569, 4.066], [1.894, 1.721, 8.461], [7.27, 5.494, 6.203], [9.802, 9.771, 5.449], [4.342, 10.769, 1.985], [4.687, 4.631, 5.88], [9.13, 2.304, 1.622], [10.01, 10.037, 10.097], [2.46, 4.185, 7.33]], "Si": [[9.123, 2.771, 3.215], [5.388, 1.375, 7.134], [2.221, 8.935, 11.051], [9.096, 2.396, 8.067], [10.817, 10.685, 0.212], [2.652, 6.078, 0.67], [8.14, 5.495, 3.073], [3.735, 7.442, 6.853], [8.395, 9.635, 6.215], [8.798, 6.696, 0.451], [4.199, 10.254, 5.767], [9.663, 8.84, 2.093], [8.425, 6.559, 5.807], [8.712, 4.418, 9.848], [10.997, 7.3, 7.065], [5.754, 5.502, 6.762], [1.69, 0.633, 4.768], [3.683, 2.434, 0.066], [11.09, 9.164, 4.717], [7.697, 1.234, 5.465], [4.374, 9.477, 3.033], [6.83, 7.763, 2.09], [10.366, 2.569, 0.566], [2.961, 2.896, 8.187], [0.609, 1.293, 7.576], [4.438, 10.81, 0.375], [10.072, 9.928, 8.502], [1.918, 6.846, 9.106], [3.05, 4.806, 5.888]], "Zr": [[6.868, 1.595, 10.33], [5.311, 4.64, 10.209], [1.585, 3.452, 2.767]]}}, "run_times": ["melt and quench on the learned potential PET-MAD-S 1.6 (with VASP's single points, to correct its pressure), 6 runs (99 to 102 atoms): 5,955 to 6,987 s each on 4 vCPUs (AMD EPYC).", "r²SCAN+rVV10 relaxation in VASP, 6 runs (99 to 102 atoms): 425 to 2,200 s each on 16 vCPUs (AMD EPYC, Intel Xeon).", "r²SCAN response to a field in VASP, 4 runs (99 to 102 atoms): 851 to 2,695 s each on 16 vCPUs (AMD EPYC, Intel Xeon).", "r²SCAN response to a field in VASP (again, by damped steps, as the Born charges had missed their sum rule), 3 runs (99 to 102 atoms): 1,030 to 2,460 s each on 16 vCPUs (AMD EPYC, Intel Xeon).", "r²SCAN+rVV10 force constants in VASP, 4 runs (99 to 102 atoms): 1,300 to 1,603 s each on 16 vCPUs (AMD EPYC, Intel Xeon).", "r²SCAN+rVV10 elastic constants in VASP, 6 runs (99 to 102 atoms): 1,338 to 2,558 s each on 16 vCPUs (AMD EPYC, Intel Xeon).", "HSE06 levels in VASP, 4 runs (99 to 102 atoms): 145 to 246 s each on 16 vCPUs (AMD EPYC, Intel Xeon).", "r²SCAN optical spectrum in VASP, 4 runs (99 to 102 atoms): 487 to 911 s each on 16 vCPUs (AMD EPYC, Intel Xeon)."]}